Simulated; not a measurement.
{"formula": "LaYSb2O8", "space_group": "I-4", "property": "infrared spectrum", "method": {"name": "r²SCAN, from the harmonic vibrations at Γ and the Born charges", "program": "dft", "known_error": "In our tests of r²SCAN on 200 measured infrared and Raman lines of 41 crystals, half of the frequencies were within 1.6% and nine in ten within 7%, soft ones worst, but no intensity was compared with a measurement."}, "notes": ["By symmetry, the optical modes are 6A, seen in Raman spectra alone; and 9B + 9E, seen in both Raman and infrared spectra.", "Only a few kinds of bond are examined in naming a mode's motion, so it may also stretch others.", "The lines are at their harmonic, transverse frequencies. Stability away from Γ wasn't calculated. Intensities are areas, averaged over directions and for a mole of the formula as it's written. A relative one has the largest as 100, and is null where symmetry forbids the line. Brackets give the direction of the field that is absorbed. Only the main shares of the kinetic energy are given.", "The values leave out spin–orbit coupling.", "The remaining notes are on the crystal's structure and ground state.", "The gap in r²SCAN is typically 20 to 30% too narrow, by our tests."], "values": {"infrared_active_lines": 18, "strongest_line_cm-1": 682, "its_intensity_km_per_mol": 2800, "total_intensity_km_per_mol": 8896, "highest_polar_longitudinal_frequency_cm-1": 780, "lines": [{"frequency_cm-1": 91, "symmetry": "B (∥ c)", "relative_intensity": 0, "raman_active": true, "kinetic_energy": "Sb 65%", "motion": "shifts SbO₄ groups"}, {"frequency_cm-1": 113, "symmetry": "E (⊥ c)", "relative_intensity": 31, "raman_active": true, "kinetic_energy": "O 70%"}, {"frequency_cm-1": 121, "symmetry": "B (∥ c)", "relative_intensity": 5, "raman_active": true, "kinetic_energy": "Sb 45%, O 30%", "motion": "bends SbO₄ groups"}, {"frequency_cm-1": 133, "symmetry": "E (⊥ c)", "relative_intensity": 9, "raman_active": true, "kinetic_energy": "Sb 36%, O 27%, Y 19%"}, {"frequency_cm-1": 179, "symmetry": "E (⊥ c)", "relative_intensity": 3, "raman_active": true, "kinetic_energy": "Sb 31%, La 26%, O 24%"}, {"frequency_cm-1": 201, "symmetry": "B (∥ c)", "relative_intensity": 34, "raman_active": true, "kinetic_energy": "O 60%, La 28%"}, {"frequency_cm-1": 207, "symmetry": "E (⊥ c)", "relative_intensity": 14, "raman_active": true, "kinetic_energy": "Y 43%, Sb 33%, La 16%"}, {"frequency_cm-1": 214, "symmetry": "B (∥ c)", "relative_intensity": 3, "raman_active": true, "kinetic_energy": "Y 56%, La 21%"}, {"frequency_cm-1": 227, "symmetry": "A", "relative_intensity": null, "raman_active": true, "kinetic_energy": "O 100%", "motion": "turns SbO₄ groups"}, {"frequency_cm-1": 251, "symmetry": "A", "relative_intensity": null, "raman_active": true, "kinetic_energy": "O 100%", "motion": "turns SbO₄ groups"}, {"frequency_cm-1": 301, "symmetry": "A", "relative_intensity": null, "raman_active": true, "kinetic_energy": "O 100%", "motion": "bends SbO₄ groups"}, {"frequency_cm-1": 303, "symmetry": "E (⊥ c)", "relative_intensity": 8, "raman_active": true, "kinetic_energy": "O 86%", "motion": "turns SbO₄ groups"}, {"frequency_cm-1": 325, "symmetry": "B (∥ c)", "relative_intensity": 0, "raman_active": true, "kinetic_energy": "O 94%", "motion": "bends SbO₄ groups"}, {"frequency_cm-1": 343, "symmetry": "E (⊥ c)", "relative_intensity": 43, "raman_active": true, "kinetic_energy": "O 90%", "motion": "stretches La–O and Y–O"}, {"frequency_cm-1": 394, "symmetry": "E (⊥ c)", "relative_intensity": 2, "raman_active": true, "kinetic_energy": "O 98%", "motion": "bends SbO₄ groups"}, {"frequency_cm-1": 409, "symmetry": "B (∥ c)", "relative_intensity": 26, "raman_active": true, "kinetic_energy": "O 94%", "motion": "bends SbO₄ groups"}, {"frequency_cm-1": 437, "symmetry": "B (∥ c)", "relative_intensity": 6, "raman_active": true, "kinetic_energy": "O 94%", "motion": "bends SbO₄ groups"}, {"frequency_cm-1": 492, "symmetry": "A", "relative_intensity": null, "raman_active": true, "kinetic_energy": "O 100%", "motion": "bends SbO₄ groups"}, {"frequency_cm-1": 679, "symmetry": "B (∥ c)", "relative_intensity": 29, "raman_active": true, "kinetic_energy": "O 92%", "motion": "stretches Sb–O antisymmetrically"}, {"frequency_cm-1": 682, "symmetry": "E (⊥ c)", "relative_intensity": 100, "raman_active": true, "kinetic_energy": "O 87%", "motion": "stretches Sb–O antisymmetrically"}, {"frequency_cm-1": 698, "symmetry": "B (∥ c)", "relative_intensity": 0, "raman_active": true, "kinetic_energy": "O 89%", "motion": "stretches Sb–O antisymmetrically"}, {"frequency_cm-1": 716, "symmetry": "E (⊥ c)", "relative_intensity": 3, "raman_active": true, "kinetic_energy": "O 89%", "motion": "stretches Sb–O antisymmetrically"}, {"frequency_cm-1": 725, "symmetry": "A", "relative_intensity": null, "raman_active": true, "kinetic_energy": "O 100%", "motion": "stretches Sb–O symmetrically"}, {"frequency_cm-1": 736, "symmetry": "A", "relative_intensity": null, "raman_active": true, "kinetic_energy": "O 100%", "motion": "stretches Sb–O symmetrically"}]}, "structure": {"cell": {"a": 5.32, "c": 11.421}, "sites": [["La", "2a", 0, 0, 0], ["Y", "2c", 0, 0.5, 0.25], ["Sb", "2b", 0, 0, 0.5], ["Sb", "2d", 0, 0.5, 0.75], ["O", "8g", 0.1637, 0.2512, 0.4104], ["O", "8g", 0.1811, 0.7484, 0.8335]], "relaxed_in": "r²SCAN", "starting_structure": "a calculated one from the Alexandria database"}, "ground_state": {"method": "r²SCAN", "program": "dft", "energy_above_hull_meV_per_atom": 69, "magnetic_order": "none"}, "notes_on_the_results": {"notes": ["The Born charges, as means over directions and each element's atoms, are 4.29 for La, 4.07 for Y, 4.40 for Sb and −2.15 for O. A line's dipole needn't follow from the mean Born charges, since their principal values run from −2.72 to −1.60 for O."]}, "run_times": {"this_property": ["r²SCAN DFPT Γ-point phonons, permittivity and Born charges with their ground state (12 atoms, 75 k-points, further k-points of its own for the field's response): 30 s on 16 vCPUs (Intel Xeon)."]}}